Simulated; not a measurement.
{"material": "rutile TiO₂ with 1 Al for Ti and 1 P for Ti in 8 formula units, in the lowest arrangement found, stress-free", "wanted": "its permittivity, soft modes and gap, as a capacitor's dielectric", "series": ["rutile TiO₂ with 1 Al for Ti in 8 formula units, made neutral, in the lowest arrangement found, stress-free: what makes it neutral changes", "rutile TiO₂ with 1 Al for Ti and 1 M for Ti in 8 formula units, in the lowest arrangement found, stress-free: M changes", "rutile TiO₂ with n times 1 Al for Ti and 1 P for Ti, in the lowest arrangement found, stress-free: the share changes", "rutile TiO₂ with 1 M for Ti and 1 P for Ti in 8 formula units, in the lowest arrangement found, stress-free: M changes"], "method": "Plane-wave PAW DFT in VASP 6.6.1 (a patched build, r10), at 0 K and without spin, in a neutral periodic cell, Ti₆AlPO₁₆. It has a cutoff of 600 eV, mostly the GW potentials, a correction for Pulay stress, and 16 k-points, moved a quarter of a step off Γ. The learned potential PET-MAD relaxed all 4 distinct arrangements of the added and missing atoms. It then searched for distortions from 37 shaken starts, and PBEsol relaxed its lowest 3 minima and went on from the lowest. As the cell repeats, its added P and Al atoms form endless sheets of sites under 4.7 Å apart. Each functional relaxed the atoms and the lattice itself, and went on downhill wherever a vibration at Γ was unstable, alone or with a strain, whose stiffness was taken from the learned potential. So only distortions with this cell's period were tried. Force constants are by central differences: along all 69 directions in PBEsol, and along the soft and polar ones (9 in r²SCAN+rVV10 and 9 in the LDA) in the others, with PBEsol's between the rest. Optical permittivities and Born charges are by perturbation theory, which VASP doesn't have for meta-GGAs. So each permittivity that is labelled r²SCAN+rVV10 has that functional's structure and forces, but PBEsol's optical part and Born charges on that structure. For fields of 1 MV/cm, the atoms are relaxed at fixed strain under the field's forces on their zero-field Born charges, with the symmetry that the field leaves. Gaps are on a finer mesh through Γ. A hybrid's is for the r²SCAN+rVV10 structure, as PBEsol's gap there plus the hybrid's change from it on a coarse mesh. The dielectric-dependent hybrid is PBE0 with its share of exact exchange set to 1 over PBEsol's mean optical permittivity there.", "definitions": "Permittivities are relative and at fixed strain, for one domain with classical ions at 0 K, and have no part from moving walls, hopping defects or carriers. a, b and c are the conventional axes of the ideal rutile structure, as this cell deforms them. Where it shears them, values along a, b and c are along the three perpendicular directions that lie nearest to them. A mean is a third of the trace. A numerical range is for every force constant being 0.1 eV/Å² stiffer or softer, and a permittivity is given as over a value where a direction that carries a dipole is too flat to resolve. The permittivity between two fields is the change in electric displacement over the change in field, each applied to the relaxed cell. An axis's soft mode is the lowest transverse vibration that gives at least a tenth of the ions' permittivity along it, or else the one that gives most. Where several give about a tenth, a slight change in the forces can change which that is. A negative frequency is an imaginary one. A polar distortion is one that allows a polarisation which the ions on their ideal sites wouldn't, and may be only a dopant's off-centring. Shifts are from the nearest ideal sites, less the anions' mean shift. Their polarisation has no part from the electrons, and includes that of the atoms that move around a dopant or vacancy, which isn't ferroelectricity. Space groups hold within 0.012 Å, and coordinations are Hoppe's effective ones. A cell's framework is the bonds of the cations on Ti's sites, up to 1.3 times each one's mean length. The cell counts as its phase while it keeps most of the ideal framework's bonds, gains few others, and keeps roughly its shape, so it may be tilted, distorted, or rebuilt around a dopant.", "known_errors": ["Against measurements, where the first method is judged by marks that were set beforehand. In these checks alone, a cell with any polar distortion counts as having a 1/ε of 0, since none of the measured crystals is ferroelectric.", "1/ε of rutile, anatase, SnO₂ and GeO₂ at room temperature, in r²SCAN+rVV10, PBEsol and the LDA: 7 values are off by a mean 27%, 31% and 21%, or with signs −23%, −31% and −19% (mark 20%). That misses.", "1/ε of rutile, titanates and BaZrO₃ under 50 K, in r²SCAN+rVV10, PBEsol and the LDA: 6 values are off by a mean 32%, 49% and 31%, or with signs −27%, −49% and −2.7% (mark 20%). That misses.", "1/ε between undoped oxides or their axes, in r²SCAN+rVV10, PBEsol and the LDA: 20 changes are off by 23%, 24% and 26% of their mean size (mark 50%); the sign is right in 20, 20 and 20 of 20 (mark 80%). That passes. Scored again afterwards, with each polar cell's own permittivity: 20 changes are off by 24%, 26% and 26% of their mean size; the sign is right in 20, 19 and 20 of 20.", "1/ε with doping or alloying, in rutile, perovskites and MgO, where Al in rutile has only a sign, in r²SCAN+rVV10, PBEsol and the LDA: 7 changes are off by 132%, 122% and 136% of their mean size (mark 50%); the sign is right in 8, 5 and 7 of 10 (mark 80%). That misses. Scored again afterwards, with each polar cell's own permittivity: 7 changes are off by 62%, 72% and 63% of their mean size; the sign is right in 8, 6 and 7 of 10.", "SrTiO₃'s permittivity between ±1 MV/cm at room temperature, from a fit that is probably extrapolated, and which of two directions in rutile a field lowers more, in r²SCAN+rVV10, PBEsol and the LDA: 1 value is off by 39%, 54% and 17%, or with signs 39%, 54% and 17% (mark 30%); the sign is right in 1, 1 and 1 of 1 (mark 100%). That misses.", "Undoped oxides' soft modes at room temperature, in r²SCAN+rVV10, PBEsol and the LDA: 11 values are off by a mean 17%, 27% and 15%, or with signs −14%, −27% and −9% (mark 15%). That misses.", "Undoped oxides' lattice constants at room temperature, in r²SCAN+rVV10, PBEsol and the LDA: 12 values are off by a mean 0.2%, 0.3% and 1.2%, or with signs −0.2%, −0.3% and −1.2% (mark 0.5%). That passes.", "Undoped oxides' optical permittivity, which for the first method is PBEsol's on its structure, in r²SCAN+rVV10, PBEsol and the LDA: 7 values are off by a mean 15%, 16% and 15%, or with signs 15%, 16% and 15% (mark 10%). That misses.", "Undoped oxides' gaps, mostly optical ones, in HSE06, the dielectric-dependent hybrid, r²SCAN+rVV10, PBEsol and the LDA: 18 values are off by a mean 8%, 6%, 29%, 42% and 40%, or with signs −2.6%, 3.0%, −29%, −42% and −40% (mark 10%); 11 changes are off by 38%, 20%, 38%, 48% and 43% of their mean size (mark 50%); the sign is right in 10, 11, 10, 9 and 10 of 11 (mark 80%). That passes.", "Undoped rutile TiO₂ is much too soft here. Its permittivity in r²SCAN+rVV10 is about 270 along a and 440 along c, against a measured 90 and 167 at room temperature, and 115 and 251 at 4 K (Samara and Peercy). So it probably turns polar too readily with strain or dopants. In PBEsol even the stress-free crystal distorts, by its vibration at (½, ½, ¼), which the real one doesn't.", "A ferroelectric cell's permittivity is that of one frozen domain. So a dopant or strain that makes it more polar can lower it here, and yet raise it at room temperature, by bringing the Curie point nearer. No such permittivity has a check against measurements.", "A finer k-mesh moved a soft mode's force constant by up to 0.1 eV/Å² in rutile, anatase and SrTiO₃, which is about 3% of a permittivity of 100, and 30% of one of 1,000. Equivalent axes can differ by as much. Four cases were repeated whole on finer meshes, which moved their gaps by under 1%.", "In the first 63 repeats in Quantum ESPRESSO, with other potentials, PBEsol's 1/ε differed by a median 3%. Soft crystals differed more: KTaO₃'s permittivity was about 330 here and 2,500 there, and BaO's 109 and 75.", "A doped cell is one arrangement, and not an average over them. So the arrangement, and the cell's shape, can decide the sign of a change, and of a trend with the share.", "The learned potential slightly favours polar forms. Of the first 135 cells that were searched again from another seed, two ended lower, by 1 and 4 meV per formula unit. "], "doubts": ["Some of these results are doubtful; see the notes after them."], "static_permittivity_along_a_b_c": {"r²SCAN+rVV10": [40.3, 32.8, 48.0], "PBEsol": [45.1, 36.2, 51.7], "LDA": [40.9, 33.9, 50.5]}, "mean_static_permittivity": {"r²SCAN+rVV10": 40.4, "PBEsol": 44.3, "LDA": 41.7}, "principal_static_permittivities": {"r²SCAN+rVV10": [26.6, 45.2, 49.3], "PBEsol": [28.6, 50.5, 54.0], "LDA": [26.1, 47.0, 52.2]}, "optical_permittivity_along_a_b_c": {"PBEsol on the r²SCAN+rVV10 structure": [5.68, 5.42, 6.7], "PBEsol": [5.66, 5.4, 6.68], "LDA": [5.79, 5.56, 6.82]}, "along c (the most polarisable axis in PBEsol)": {"static_permittivity's_numerical_range": {"r²SCAN+rVV10": [47.3, 48.8], "PBEsol": [50.8, 52.7], "LDA": [49.7, 51.3]}, "permittivity_between_fields_of_±1_MV_per_cm": {"r²SCAN+rVV10": 47.9, "PBEsol": 51.8, "LDA": 50.6}, "polarisation_gained_in_each_field_uC_per_cm2": {"r²SCAN+rVV10": [3.98, 4.33], "PBEsol": [4.24, 4.76], "LDA": [4.23, 4.55]}, "energy_stored_in_each_field_J_per_cm3": {"r²SCAN+rVV10": [1.96, 2.18], "PBEsol": [2.07, 2.41], "LDA": [2.1, 2.3]}}, "soft_mode_along_a_b_c_per_cm": {"r²SCAN+rVV10": [142, 107, 154], "PBEsol": [99, 99, 147], "LDA": [137, 103, 153]}, "its_share_of_the_ions'_permittivity": {"r²SCAN+rVV10": [0.14, 0.17, 0.24], "PBEsol": [0.1, 0.2, 0.25], "LDA": [0.13, 0.11, 0.2]}, "the_cell's_lowest_and_highest_optical_vibration_per_cm": {"PBEsol": [96, 1018]}, "gap_eV": {"r²SCAN+rVV10": 2.74, "PBEsol": 2.37, "LDA": 2.31, "HSE06": 3.99, "dielectric-dependent hybrid": 3.95}, "dielectric-dependent_hybrid's_share_of_exact_exchange": 0.168, "space_group": {"r²SCAN+rVV10": "P1, with a polar distortion", "PBEsol": "P1, with a polar distortion", "LDA": "P1, with a polar distortion"}, "a_b_c_A": {"r²SCAN+rVV10": [4.617, 4.553, 2.932], "PBEsol": [4.627, 4.567, 2.927], "LDA": [4.571, 4.519, 2.903]}, "angles_deg": {"r²SCAN+rVV10": [88.7, 88.2, 90.4], "PBEsol": [88.8, 88.3, 90.4], "LDA": [88.8, 88.4, 90.4]}, "volume_per_formula_unit_A3": {"r²SCAN+rVV10": 30.8, "PBEsol": 30.9, "LDA": 29.96}, "mean_polar_shift_of_Ti_along_a_b_c_A": {"r²SCAN+rVV10": [-0.047, 0.036, 0.007], "PBEsol": [-0.045, 0.039, 0.009], "LDA": [-0.043, 0.036, -0.002]}, "polarisation_of_the_ions'_shifts_by_formal_charges_uC_per_cm2": {"r²SCAN+rVV10": 28.5, "PBEsol": 28.1, "LDA": 28.0}, "what_explains_them_in_r²SCAN+rVV10": {"by_element": {"Ti": {"mean_bond_A": 1.922, "shortest_bond_A": 1.768, "coordination": 5.2, "largest_shift_A": 0.26, "mean_PBEsol_born_charge_along_a_b_c_e": [5.39, 5.05, 6.67]}, "P": {"mean_bond_A": 1.555, "shortest_bond_A": 1.535, "coordination": 4.0, "largest_shift_A": 0.65, "mean_PBEsol_born_charge_along_a_b_c_e": [4.16, 4.44, 4.44]}, "Al": {"mean_bond_A": 1.913, "shortest_bond_A": 1.854, "coordination": 5.9, "largest_shift_A": 0.06, "mean_PBEsol_born_charge_along_a_b_c_e": [3.41, 3.35, 3.95]}, "O": {"largest_shift_A": 0.48, "mean_PBEsol_born_charge_along_a_b_c_e": [-2.49, -2.38, -3.03]}}, "framework's_bonds": {"ideal": 48, "lost": 2, "new": 0}, "valence_edge": {"over_the_mean_potential_at_the_oxygen_cores_eV": 122.71, "elements'_shares": {"O": 0.96}}, "conduction_edge": {"over_the_mean_potential_at_the_oxygen_cores_eV": 125.45, "elements'_shares": {"Ti": 0.92, "O": 0.07}}}, "changes": {"from": "rutile TiO₂, stress-free", "1000 over the mean static permittivity": {"r²SCAN+rVV10": 21.7, "PBEsol": 20.5, "LDA": 19.9, "methods_agree_on_the_sign": "yes"}, "the permittivity between fields of ±1 MV/cm along the most polarisable axis": {"r²SCAN+rVV10": -256.1, "PBEsol": -363.2, "LDA": -221.4, "methods_agree_on_the_sign": "yes"}, "the gap, in eV": {"r²SCAN+rVV10": 0.53, "PBEsol": 0.5, "LDA": 0.47, "HSE06": 0.59, "dielectric-dependent hybrid": 0.95, "methods_agree_on_the_sign": "yes"}}, "r²SCAN+rVV10_structure": {"cell_A": [[4.601, 4.537, 0.122], [4.632, -4.569, 0.021], [-4.708, -0.048, -5.935]], "fractional_positions": {"Ti": "0.3899 0.8917 0.7819; 0.8931 0.3612 0.7389; 0.2758 0.2324 0.5003; 0.9868 0.9793 0.9862; 0.7046 0.7402 0.4752; 0.4985 0.5109 0.9971", "P": "0.0959 0.5869 0.2982", "Al": "0.6320 0.1356 0.2577", "O": "0.4072 0.1782 0.7521; 0.4064 0.5799 0.7539; 0.0405 0.7320 0.4933; 0.3689 0.7233 0.4382; 0.1162 0.3371 0.2598; 0.1327 0.9528 0.2428; 0.2090 0.4853 0.9637; 0.8523 0.0682 0.7411; 0.8505 0.6790 0.7420; 0.5555 0.2518 0.4861; 0.9517 0.2501 0.5026; 0.6229 0.4308 0.2500; 0.3037 0.0071 0.9967; 0.7016 0.0119 0.0184; 0.6231 0.8303 0.2547; 0.8812 0.5439 0.0692"}}, "notes_on_the_results": {"doubts": ["In r²SCAN+rVV10, PBEsol and the LDA the cell is polar, so its permittivity may be a frozen ferroelectric's, and far from that at room temperature."]}, "run_times": ["a search with the learned potential PET-MAD, 4 runs (24 atoms): 71 to 114 s each on 16 vCPUs (AMD EPYC, Intel Xeon).", "PBEsol relaxation in VASP, 15 runs (24 atoms): 65 to 472 s each on 16 vCPUs (AMD EPYC, Intel Xeon).", "PBEsol forces on displaced atoms in VASP, 18 runs (24 atoms): 555 to 1,362 s each on 16 vCPUs (AMD EPYC, Intel Xeon).", "r²SCAN+rVV10 relaxation in VASP, 4 runs (24 atoms): 270 to 1,089 s each on 16 vCPUs (AMD EPYC).", "PBEsol permittivity and Born charges by perturbation theory in VASP, 3 runs (24 atoms): 545 to 1,379 s each on 16 vCPUs (AMD EPYC, Intel Xeon).", "r²SCAN+rVV10 forces on displaced atoms in VASP, 10 runs (24 atoms): 450 to 989 s each on 16 vCPUs (AMD EPYC, Intel Xeon).", "r²SCAN+rVV10 relaxation under constant forces in VASP, 2 runs (24 atoms): 902 to 2,452 s each on 16 vCPUs (Intel Xeon).", "r²SCAN+rVV10 levels on a fine mesh in VASP (24 atoms): 603 s on 16 vCPUs (Intel Xeon).", "PBEsol relaxation under constant forces in VASP, 2 runs (24 atoms): 219 to 294 s each on 16 vCPUs (AMD EPYC).", "PBEsol levels on a fine mesh in VASP, 5 runs (24 atoms): 180 to 277 s each on 16 vCPUs (AMD EPYC, Intel Xeon).", "LDA relaxation in VASP, 4 runs (24 atoms): 47 to 269 s each on 16 vCPUs (AMD EPYC).", "LDA forces on displaced atoms in VASP, 6 runs (24 atoms): 92 to 617 s each on 16 vCPUs (AMD EPYC, Intel Xeon).", "LDA permittivity and Born charges by perturbation theory in VASP (24 atoms): 898 s on 16 vCPUs (AMD EPYC).", "LDA relaxation under constant forces in VASP, 2 runs (24 atoms): 138 to 316 s each on 16 vCPUs (AMD EPYC, Intel Xeon).", "LDA levels on a fine mesh in VASP (24 atoms): 220 s on 16 vCPUs (AMD EPYC).", "HSE06 single point in VASP, 4 runs (24 atoms): 574 to 1,054 s each on 32 vCPUs (AMD EPYC).", "dielectric-dependent hybrid single point in VASP (24 atoms): 425 s on 32 vCPUs (AMD EPYC).", "a search with the learned potential PET-MAD, 2 runs (24 atoms): 110 to 175 s each on 32 vCPUs (AMD EPYC, Intel Xeon)."]}